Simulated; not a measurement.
{"formula": "Ag2InGaS4", "space_group": "I-4", "property": "shifts of the vibrations at Γ with pressure", "method": {"name": "harmonic modes at Γ, from force constants by perturbation theory in r²SCAN, in cells with 2% less and more volume, with the shape and atoms relaxed", "program": "The DFT code, with our own scripts for the modes and their slopes", "known_error": "In our tests on 14 insulators without moments, half of 62 measured slopes, all under 10 cm⁻¹ per GPa, were met within 0.4, and nine in ten within 1.1."}, "notes": ["A Grüneisen parameter is −d ln ν/d ln V, and a slope is that times the frequency over the bulk modulus, both at zero pressure and 0 K.", "Under 50 cm⁻¹ neither a Grüneisen parameter nor a slope counts as a value, since a small error in the forces can change them much.", "In our tests, two codes' Grüneisen parameters differed by up to 0.15 for lines above 170 cm⁻¹, and mostly by up to 0.4 for those from 90 to 150, and none under 90 was compared. For a line near 90 cm⁻¹ that pressure softens fast, they were −5.9 and −4.4.", "Polar modes are taken at their transverse frequencies.", "The remaining notes are on the crystal's structure and ground state.", "r²SCAN puts Cu's and Ag's filled d levels too high, so such a compound's gap is typically 0.6 to 1.1 eV too narrow, and can close."], "values": {"highest_mode_slope_cm-1_per_GPa": 6.1, "highest_mode_gruneisen_parameter": 1.12, "least_gruneisen_parameter_of_modes_from_50_cm-1": 0.3, "modes": [{"frequency_cm-1": 32, "symmetry": "E", "allowed_in": "Raman and infrared", "gruneisen_parameter": null, "slope_cm-1_per_GPa": null, "kinetic_energy_and_motion": "Ag 80%"}, {"frequency_cm-1": 55, "symmetry": "B", "allowed_in": "Raman and infrared", "gruneisen_parameter": 1.1, "slope_cm-1_per_GPa": 0.9, "kinetic_energy_and_motion": "Ag 83%"}, {"frequency_cm-1": 57, "symmetry": "B", "allowed_in": "Raman and infrared", "gruneisen_parameter": 0.3, "slope_cm-1_per_GPa": 0.3, "kinetic_energy_and_motion": "Ag 56%, In 32%"}, {"frequency_cm-1": 83, "symmetry": "E", "allowed_in": "Raman and infrared", "gruneisen_parameter": 0.8, "slope_cm-1_per_GPa": 1.0, "kinetic_energy_and_motion": "Ag 40%, In 35%, Ga 15%"}, {"frequency_cm-1": 137, "symmetry": "E", "allowed_in": "Raman and infrared", "gruneisen_parameter": 1.4, "slope_cm-1_per_GPa": 3.0, "kinetic_energy_and_motion": "Ga 35%, Ag 26%, In 21%"}, {"frequency_cm-1": 163, "symmetry": "B", "allowed_in": "Raman and infrared", "gruneisen_parameter": 0.8, "slope_cm-1_per_GPa": 2.1, "kinetic_energy_and_motion": "Ga 36%, In 33%, S 19%"}, {"frequency_cm-1": 201, "symmetry": "B", "allowed_in": "Raman and infrared", "gruneisen_parameter": 1.48, "slope_cm-1_per_GPa": 4.7, "kinetic_energy_and_motion": "S 79%"}, {"frequency_cm-1": 215, "symmetry": "E", "allowed_in": "Raman and infrared", "gruneisen_parameter": 2.09, "slope_cm-1_per_GPa": 7.1, "kinetic_energy_and_motion": "S 84%"}, {"frequency_cm-1": 237, "symmetry": "A", "allowed_in": "Raman", "gruneisen_parameter": 1.66, "slope_cm-1_per_GPa": 6.2, "kinetic_energy_and_motion": "S 100%"}, {"frequency_cm-1": 279, "symmetry": "A", "allowed_in": "Raman", "gruneisen_parameter": 1.45, "slope_cm-1_per_GPa": 6.4, "kinetic_energy_and_motion": "S 100%"}, {"frequency_cm-1": 290, "symmetry": "E", "allowed_in": "Raman and infrared", "gruneisen_parameter": 1.38, "slope_cm-1_per_GPa": 6.3, "kinetic_energy_and_motion": "S 70%, In 15%"}, {"frequency_cm-1": 312, "symmetry": "B", "allowed_in": "Raman and infrared", "gruneisen_parameter": 1.42, "slope_cm-1_per_GPa": 7.0, "kinetic_energy_and_motion": "S 85%"}, {"frequency_cm-1": 337, "symmetry": "B", "allowed_in": "Raman and infrared", "gruneisen_parameter": 1.36, "slope_cm-1_per_GPa": 7.2, "kinetic_energy_and_motion": "S 81%, Ga 16%; stretches Ga–S"}, {"frequency_cm-1": 343, "symmetry": "E", "allowed_in": "Raman and infrared", "gruneisen_parameter": 1.45, "slope_cm-1_per_GPa": 7.8, "kinetic_energy_and_motion": "S 81%, Ga 17%; stretches Ga–S"}, {"frequency_cm-1": 343, "symmetry": "A", "allowed_in": "Raman", "gruneisen_parameter": 1.12, "slope_cm-1_per_GPa": 6.1, "kinetic_energy_and_motion": "S 100%; stretches Ga–S"}], "bulk_modulus_GPa": 63, "percent_change_of_axes_for_1_percent_of_volume": {"a": 0.3, "c": 0.4}}, "structure": {"cell": {"a": 5.823, "c": 10.873}, "sites": [["Ag", "2a", 0, 0, 0], ["Ag", "2c", 0, 0.5, 0.25], ["In", "2b", 0, 0, 0.5], ["Ga", "2d", 0, 0.5, 0.75], ["S", "8g", 0.2244, 0.2653, 0.6316]], "relaxed_in": "r²SCAN", "starting_structure": "a calculated one from the Materials Project"}, "ground_state": {"method": "r²SCAN", "program": "dft", "energy_above_hull_meV_per_atom": 0, "magnetic_order": "none"}, "notes_on_the_results": {"notes": ["A separate calculation of its harmonic spectrum, by frozen waves, found no imaginary mode at its own wavevectors."]}, "run_times": {"this_property": ["r²SCAN relaxation in a fixed cell, 7 runs (8 atoms, 200 k-points): from 6 s (1 step) to 20 s (3 steps) on 16 vCPUs (Intel Xeon), summing to 90 s.", "r²SCAN DFPT Γ-point phonons with their ground state, 4 runs (8 atoms): from 32 s (128 k-points) to 2.4 min (576 k-points) on 16 vCPUs (Intel Xeon), summing to 6.1 min.", "Together these used 2.0 vCPU-hours."]}}